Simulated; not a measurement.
{"formula": "Ba3La3MgSe8", "space_group": "R-3m", "property": "relaxed structure and formation energy", "method": {"name": "r²SCAN+rVV10", "program": "dft"}, "notes": ["A learned potential took the relaxation's first steps, and DFT finished it. No distortion of lower symmetry was looked for, except any that an order of spins or orbitals brings, so the crystal may be unstable against one.", "The hull is built from a list of measured and predicted phases of these elements, in the same method. Most of those were relaxed by a learned potential and then loosely by DFT, which in a few left the potential's cell as it was.", "The states at the Fermi level are averaged over about 0.1 eV.", "A label such as Se1 counts that element's sites, in the structure's order.", "The formation energy is relative to bcc Ba, double hcp La, hcp Mg and trigonal Se.", "Our list of phases has no other structure of this formula, so none was compared."], "values": {"formation_energy_eV_per_atom": -2.163, "energy_above_hull_meV_per_atom": 91, "cohesive_energy_eV_per_atom": 5.02, "band_gap_eV": 0.0, "states_at_fermi_level_per_eV_per_atom": 0.26, "unenhanced_sommerfeld_coefficient_mJ_per_K2_per_mol_of_atoms": 0.61, "density_g_per_cm3": 5.04, "volume_Å3_per_atom": 32.59, "magnetic_order": "none", "dimensions_of_bonding": 3, "is_polar": false, "nearest_neighbours_Å": {"Mg–Se": 2.87, "La–Se": 3.02, "Ba–Se": 3.23}, "neighbours": {"Ba": "6 Se (2 at 3.23 and 4 at 3.26 Å) [BaSe₆ octahedron, angles 79 to 101°]", "La": "6 Se (4 at 3.02 and 2 at 3.04 Å) [LaSe₆ octahedron, angles 82 to 98°]", "Mg": "6 Se at 2.87 Å [MgSe₆ octahedron]", "Se1": "3 La at 3.04 Å and 3 Ba at 3.23 Å", "Se2": "1 Mg at 2.87 Å, 2 La at 3.02 Å and 2 Ba at 3.26 Å"}, "lowest_mixture_of_other_formulas": [{"formula": "BaLa2Se4", "space_group": "I-42d", "share_of_atoms": 0.467, "formation_energy_eV_per_atom": -2.383, "structure_is_from": "the Materials Project"}, {"formula": "Ba2MgSe3", "space_group": "Pnma", "share_of_atoms": 0.4, "formation_energy_eV_per_atom": -2.096, "structure_is_by_analogy": true}, {"formula": "LaSe", "space_group": "Fm-3m", "share_of_atoms": 0.133, "formation_energy_eV_per_atom": -2.274, "structure_is_from": "the Materials Project"}], "energy_above_that_mixture_meV_per_atom": 91}, "structure": {"cell": {"a": 8.681, "c": 22.476}, "sites": [["Ba", "9d", 0.5, 0, 0.5], ["La", "9e", 0.5, 0, 0], ["Mg", "3a", 0, 0, 0], ["Se", "6c", 0, 0, 0.257], ["Se", "18h", 0.1589, 0.8411, 0.0709]], "relaxed_in": "r²SCAN+rVV10", "before_relaxation": {"source": "a calculated one from the Alexandria database", "space_group": "R-3m", "cell": {"a": 8.75, "c": 22.68}, "sites": [["Ba", "9d", 0.5, 0, 0.5], ["La", "9e", 0.5, 0, 0], ["Mg", "3a", 0, 0, 0], ["Se", "6c", 0, 0, 0.2576], ["Se", "18h", 0.1593, 0.8407, 0.0703]]}}, "notes_on_the_results": {"notes": ["Through its 6 Se, Ba shares edges with 4 Ba, 4 La and 2 Mg, and corners with 6 La. Through its 6 Se, La shares edges with 4 Ba, 4 La and 2 Mg, and corners with 6 Ba. Through its 6 Se, Mg shares edges with 6 Ba and 6 La.", "No lower state came from starting with parallel spins.", "Its Fermi level lies about 0.5 eV above a gap of about 1.7 eV, with 1 electron between them for every 15 atoms."], "on_the_method": {"known_error": "On compounds with a large volume per atom in our tests, it missed measured formation enthalpies by 0.06 eV per atom and volumes by 1.7% on average. Its competing phases and elements may have used any of our builds. Put on one zero, their energies agreed within 0.13 meV per atom in nine of ten, but about one magnetic run in fifty ended in another state."}}, "run_times": {"relaxation_and_ground_state": ["The learned potential PET-MAD, first guess at the structure, which DFT may not use (15 atoms): 15 s on 4 vCPUs (AMD EPYC).", "r²SCAN+rVV10 single point, 2 runs (15 atoms): 25 s (4×4×4 k-mesh, light settings) and 38 s (25 k-points, spin-polarised) on 4 vCPUs (Intel Xeon).", "r²SCAN+rVV10 single point, 3 runs (15 atoms): from 7 s (4×4×4 k-mesh, spin-polarised, light settings) to 19 s (6×6×6 k-mesh) on 16 vCPUs, summing to 42 s.", "r²SCAN+rVV10 relaxation (15 atoms, 108 k-points, 5 steps): 18 s on 16 vCPUs (Intel Xeon).", "r²SCAN+rVV10 single point with band energies (15 atoms, 98 k-points, bands at 60 k-points): 28 s on 16 vCPUs (Intel Xeon).", "Together these used 29 vCPU-minutes."]}}